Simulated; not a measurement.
{"formula": "LuTaO4", "space_group": "P2/c", "property": "point defect", "of": {"defect": "interstitial O"}, "method": {"name": "HSE06 supercell at one k-point, with the atoms held where r²SCAN left them after a search in PBEsol, and corrected for its size", "program": "VASP 6.6.1, with our DFT code for the band gap and the permittivities, and pydefect 0.10.1 for the correction", "known_error": "This sort of defect wasn't checked systematically, but donors' levels deeper than 0.1 eV were 0.3 eV from measured ones on average, and anion vacancies' 0.5 eV."}, "notes": ["Charges from +2 to −2 were calculated, in a supercell of 96 atoms whose images lie 10.9 Å apart. There, at one mean-value k-point, away from Γ, VASP relaxed 16 defect structures with PBEsol, and then, with r²SCAN, the best at each charge that the defect held. A relaxation stops, often at its first step in the second functional, once it is predicted to gain under 4 meV more in the first or 8 meV in the second, and that gain is counted. One that runs out of steps may have up to 50 meV left. The size correction (after Kumagai and Oba) uses a static permittivity of 14 to 26 by axis.", "Only its likeliest places were calculated, so a lower one may have been missed. Only the nearest neighbours are listed, so longer bonds may be left out.", "In such a compound of Ta, HSE06's gap may be too wide as well as too narrow, and the levels' depths err with it.", "The remaining notes are on the crystal's structure and ground state.", "In a wide-gap oxide of Ti, V, Nb, Ta, Mo or W, the gap in r²SCAN is typically 0 to 15% below the measured edge of absorption, by our tests.", "With spin–orbit coupling a gap in r²SCAN is usually too narrow, so it needn't be nearer the real one than the gap without."], "caution": "Some of these results are doubtful; see the notes after them.", "values": {"host_band_gap_eV": 5.75, "stable_charges": [2, 0, -2], "further_charges_may_be_stable": true, "transition_levels": [{"charges": "+2/0", "above_valence_band_eV": 0.78, "below_conduction_band_eV": 4.98}, {"charges": "0/-2", "above_valence_band_eV": 2.65, "below_conduction_band_eV": 3.1}]}, "structure": {"cell": {"a": 5.054, "b": 5.426, "c": 5.232, "beta": 96.04}, "sites": [["Lu", "2e", 0, 0.231, 0.25], ["Ta", "2f", 0.5, 0.6968, 0.25], ["O", "4g", 0.2476, 0.0832, 0.595], ["O", "4g", 0.2669, 0.4328, -0.001]], "relaxed_in": "r²SCAN", "starting_structure": "a calculated one from the Materials Project"}, "ground_state": {"method": "r²SCAN", "program": "our DFT code", "energy_above_hull_meV_per_atom": 0, "magnetic_order": "none"}, "notes_on_the_results": {"notes": ["VASP then ran HSE06 on five of the defect's structures and on the perfect cell, with the atoms held. Those are the states that were stable in r²SCAN or might become so, and the hybrid hasn't tested any other charge. The valence-band top is the perfect cell's highest level, moved by r²SCAN's step from its k-point to the true top, and the gap of 5.8 eV is HSE06's by our DFT code. These values leave out spin–orbit coupling, which narrows the ground state's gap by 0.10 eV.", "As the Fermi level rises through the gap, the defect's charge goes from +2 to 0, then −2. (+2/0) lies 0.78 eV above the valence-band top and 4.98 eV below the conduction-band bottom. It takes more than one electron at once, but there the charge +1 lies 0.03 eV higher, so near that a negative U isn't shown. (0/−2) lies 2.65 eV above the valence-band top and 3.10 eV below the conduction-band bottom. It takes more than one electron at once (negative U), and there the charge −1 lies 0.30 eV higher.", "Counting from the valence-band top, the study from r²SCAN's energies, in the same gap, has (+2/+1) at 0.54 eV; (+1/0) at 0.97 eV; (0/−2) at 2.59 eV.", "At a charge of −2, it has 2 Ta at 2.11 Å, 4 O at 2.22 to 2.43 Å and 2 Lu at 2.27 to 2.48 Å. At a charge of 0, it has 1 O at 1.50 Å. At a charge of +2, it has 2 O at 1.49 Å.", "At a charge of +1, HSE06 leaves a force of 1.7 eV/Å, net of any in the perfect cell, on an atom of a localised state that misses being stable by 0.03 eV, so that state might gain up to some tenths of an eV by relaxing."]}, "run_times": {"this_property": ["Our DFT code, r²SCAN single point (12 atoms, 72 k-points): 11 s on 4 vCPUs (Intel Xeon).", "Our DFT code, HSE06 single point with band energies (12 atoms, 40 k-points, bands at 5 k-points): 46 s on 16 vCPUs (AMD EPYC).", "Our DFT code, r²SCAN single point with band energies (12 atoms, 126 k-points, bands at 4 k-points): 14 s on 4 vCPUs (Intel Xeon Platinum 8259CL).", "Our DFT code, r²SCAN DFPT Γ-point phonons, permittivity and Born charges with their ground state (12 atoms, 72 k-points, further k-points of its own for the field's response): 4 s on one H100 GPU.", "pydefect, finite-size charge corrections, 19 runs: 2 to 3 s each on 4 vCPUs, summing to 41 s.", "Its runs, timed or not, include those on the perfect crystal, and the semilocal search for the defect's structures."]}}